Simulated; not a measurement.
{"formula": "Co2Al5", "space_group": "P6_3/mmc", "property": "lattice thermal conductivity", "of": {"temperature_K": 300}, "method": {"name": "the phonons' Boltzmann equation with three-phonon, four-phonon and isotope scattering but none by electrons, and wave-like tunnelling between branches, on forces from r²SCAN", "program": "The DFT code, phono3py 4.13 and FourPhonon 1.3, with our own scripts for the force constants", "known_error": "In our test on six metals, against the lattice's part in published calculations that have the electrons' scattering, three came within 15% and three were about 2 to 4 times too high, and four carbides and nitrides that we checked for their high values were 4 to 9 times too high."}, "notes": ["The conductivity is a mean over directions, for the perfect lattice as it is at 0 K, whether or not that survives to this temperature.", "The force constants were fitted to the forces in 46 randomly displaced supercells, without the long-range forces of Born charges, which need a gap.", "In r²SCAN the crystal has no gap, or one of under 0.1 eV. Heat that electrons carry, which is most of a good metal's, is left out, and so is their scattering of phonons. In our test, InAs, InSb and black phosphorus, whose calculated gaps are under 0.1 eV, came within 13% of their measured conductivities. Cu, TiC and θ-TaN came within 15% of the lattice's part in published calculations that have that scattering, but W was 4 times as high. Al was about 2 to 3.5 times as high as published even without it.", "The strongest bonds set the cubic forces' share, which says little of a loosely held atom.", "The carriers' medians are weighted by the heat that each mode carries, and that of the free path needn't be the product of the other two. These medians follow whichever modes still carry the heat, so more scattering can raise them.", "Branches are counted from the lowest at each wavevector.", "The phonons' mesh has 125 wavevectors, and a listed mode's share of the heat is that of all its equivalent wavevectors together. The modes nearest Γ also stand for the longer waves that the mesh misses, so their shares, and those of the lowest frequencies, depend on the mesh.", "Tunnelling between branches is in the conductivity, and is left out of the shares of the heat and of the medians. Tunnelling isn't calculated again for any figure in grains, with one isotope or without four-phonon scattering.", "The grains' walls are taken to scatter every phonon.", "The heat capacity and the diffusivity too are the vibrations' alone.", "The supercells' electrons are smeared by 0.2 eV, which weakens any anomaly that comes from the Fermi surface.", "Wavevectors q are in the reciprocal axes of the conventional cell."], "structure": {"cell": {"a": 7.613, "c": 7.519}, "sites": [["Co", "2c", "1/3", "2/3", 0.25], ["Co", "6h", 0.8731, 0.7462, 0.25], ["Al", "2a", 0, 0, 0], ["Al", "6h", 0.5318, 0.0636, 0.25], ["Al", "12k", 0.1939, 0.3878, 0.0609]], "relaxed_in": "r²SCAN", "starting_structure": "a measured one from the Crystallography Open Database"}, "values": {"conductivity_W_per_m_K": 7.6, "conductivity_by_axis_W_per_m_K": {"a": 6.9, "b": 6.9, "c": 8.9}, "isotopically_pure_conductivity_W_per_m_K": 7.6, "conductivity_in_100_nm_grains_W_per_m_K": 5.4, "lattice_thermal_diffusivity_mm2_per_s": 2.8, "isochoric_heat_capacity_MJ_per_m3_K": 2.66, "heat_carriers": {"median_free_path_nm": 30, "median_speed_km_per_s": 4.1, "median_lifetime_ps": 7.3, "percent_of_heat_capacity_that_carries_half_the_heat": 0.87}, "frequency_below_which_heat_is_carried_cm-1": {"50%": 95, "90%": 203}, "percent_of_heat_by_frequency_cm-1": {"0 to 50": 12, "50 to 75": 26, "75 to 100": 13, "100 to 125": 18, "125 to 150": 14, "150 to 175": 5, "175 to 200": 2, "200 to 225": 3, "225 to 250": 2, "over 250": 5}, "percent_of_heat_by_branch": {"1": 19, "2": 22, "3": 29, "4": 3, "5": 7, "6": 2, "7 to 84": 18}, "modes_that_carry_the_most_heat": [{"branch": 3, "at": "q = (1/5, 0, 0)", "equivalent_wavevectors": 6, "frequency_cm-1": 73, "speed_km_per_s": 7.0, "lifetime_ps": 14, "percent_of_heat": 9.2}, {"branch": 3, "at": "q = (1/5, 0, 1/5)", "equivalent_wavevectors": 12, "frequency_cm-1": 100, "speed_km_per_s": 6.8, "lifetime_ps": 8.0, "percent_of_heat": 8.4}, {"branch": 3, "at": "q = (0, 0, 1/5)", "equivalent_wavevectors": 2, "frequency_cm-1": 68, "speed_km_per_s": 7.4, "lifetime_ps": 24, "percent_of_heat": 5.8}, {"branch": 2, "at": "q = (1/5, 0, 1/5)", "equivalent_wavevectors": 12, "frequency_cm-1": 60, "speed_km_per_s": 4.1, "lifetime_ps": 14, "percent_of_heat": 5.6}, {"branch": 2, "at": "q = (1/5, 0, 0)", "equivalent_wavevectors": 6, "frequency_cm-1": 49, "speed_km_per_s": 4.7, "lifetime_ps": 15, "percent_of_heat": 4.4}, {"branch": 1, "at": "q = (1/5, 0, 1/5)", "equivalent_wavevectors": 12, "frequency_cm-1": 59, "speed_km_per_s": 4.2, "lifetime_ps": 11, "percent_of_heat": 4.3}, {"branch": 1, "at": "q = (1/5, 0, 0)", "equivalent_wavevectors": 6, "frequency_cm-1": 42, "speed_km_per_s": 4.0, "lifetime_ps": 16, "percent_of_heat": 3.6}, {"branch": 5, "at": "q = (1/5, 0, 2/5)", "equivalent_wavevectors": 12, "frequency_cm-1": 145, "speed_km_per_s": 5.0, "lifetime_ps": 5.7, "percent_of_heat": 2.5}], "heat_capacity_weighted_anharmonic_linewidth_percent_of_frequency": 0.85, "cubic_forces_at_classical_thermal_displacements_percent_of_harmonic": 14, "four_phonon_percent_of_heat_carrying_phonons_scattering": 4, "tunnelling_percent_of_conductivity": 6}, "ground_state": {"method": "r²SCAN", "program": "dft", "energy_above_hull_meV_per_atom": 0, "magnetic_order": "none"}, "notes_on_the_results": {"notes": ["The conductivity would be 4% higher without four-phonon scattering, and 1% higher in the relaxation-time approximation.", "Our own correction for the longest sound waves, which phono3py's mesh samples poorly, gives 17% of the conductivity.", "A separate calculation of its harmonic spectrum, by frozen waves, found no imaginary mode at its own wavevectors."]}, "run_times": {"this_property": ["Drawing of randomly displaced supercells: 2 s on 4 vCPUs (AMD EPYC).", "r²SCAN single point, 50 runs: from 76 s (84 atoms, 16 k-points) to 36 min (140 atoms, 36 k-points) on 16 vCPUs, summing to 4.4 h.", "phono3py and FourPhonon, phonon Boltzmann transport with three-phonon scattering and randomly sampled four-phonon processes, after a fit of force constants to given forces (28 atoms, 125 three-phonon q-points): 50 s on 16 vCPUs (AMD EPYC).", "Together these used 71 vCPU-hours."]}}